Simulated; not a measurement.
{"formula": "MoCr3", "space_group": "Fm-3m", "property": "relaxed structure and formation energy", "method": {"name": "r²SCAN", "program": "dft", "known_error": "On magnetic metals in our tests, it missed measured formation enthalpies by 0.08 eV per atom and volumes by 2% on average. Its competing phases and elements may have used any of our builds. Put on one zero, their energies agreed within 0.13 meV per atom in nine of ten, but about one magnetic run in fifty ended in another state."}, "notes": ["A learned potential took the relaxation's first steps, and DFT finished it. No distortion of lower symmetry was looked for, except any that an order of spins or orbitals brings, so the crystal may be unstable against one.", "The hull is built from a list of measured and predicted phases of these elements, in the same method. Most of those were relaxed by a learned potential and then loosely by DFT, which in a few left the potential's cell as it was.", "In our tests the cohesive energies of 22 transition metals missed by 0.4 eV per atom on average, and a compound carries its elements' errors in proportion.", "The states at the Fermi level are averaged over about 0.1 eV.", "A label such as Cr1 counts that element's sites, in the structure's order.", "The formation energy is relative to bcc Mo and antiferromagnetic bcc Cr.", "r²SCAN puts the magnetic metals Cr, Fe and Co too low in energy beside many of their compounds, so one that has been made can seem unstable, most of all where that element is among its competing phases. In our tests, the formation energies of CoSb, Co₂P, Zr₂Co, HfCo₂, FeGe, FeSi and Cr₃Si lay about 0.1 to 0.2 eV per atom above measured ones, but those of Pt's alloys with Cr or Fe (CrPt₃, FePt, FePt₃ and Fe₃Pt) lay about as far below.", "r²SCAN can give a metal moments that are too large, or that the real one lacks, and can choose the wrong order.", "r²SCAN's large moments on Cr made several metals' volumes over 5% too large in our tests."], "structure": {"cell": {"a": 5.998}, "sites": [["Mo", "4a", 0, 0, 0], ["Cr", "4b", 0.5, 0.5, 0.5], ["Cr", "8c", 0.25, 0.25, 0.25]], "relaxed_in": "r²SCAN", "before_relaxation": {"source": "a calculated one from the Alexandria database", "space_group": "Fm-3m", "cell": {"a": 5.881}, "sites": [["Mo", "4a", 0, 0, 0], ["Cr", "4b", 0.5, 0.5, 0.5], ["Cr", "8c", 0.25, 0.25, 0.25]]}}, "values": {"formation_energy_eV_per_atom": 0.092, "energy_above_hull_meV_per_atom": 92, "cohesive_energy_eV_per_atom": 3.93, "band_gap_eV": 0.0, "states_at_fermi_level_per_eV_per_atom": 0.22, "unenhanced_sommerfeld_coefficient_mJ_per_K2_per_mol_of_atoms": 0.52, "density_g_per_cm3": 7.75, "volume_Å3_per_atom": 13.49, "magnetic_order": "ferrimagnetic", "kind_of_order_is_decided_in_this_method": true, "net_moment_μB_per_formula_unit": 0.08, "dimensions_of_bonding": 3, "is_polar": false, "nearest_neighbours_Å": {"Cr–Cr": 2.6, "Mo–Cr": 2.6}, "neighbours": {"Mo": "14 Cr (8 at 2.60 and 6 at 3.00 Å)", "Cr1": "8 Cr at 2.60 Å and 6 Mo at 3.00 Å", "Cr2": "4 Mo at 2.60 Å and 10 Cr (4 at 2.60 and 6 at 3.00 Å)"}, "lowest_mixture_of_other_formulas": [{"formula": "Cr", "share_of_atoms": 0.75}, {"formula": "Mo", "share_of_atoms": 0.25}], "energy_above_that_mixture_meV_per_atom": 92}, "notes_on_the_results": {"notes": ["Learned potentials relaxed some other structures of this formula and put them higher, and DFT didn't calculate them. The nearest is in space group Cmmm, and is estimated to lie about 80 meV per atom higher.", "The relaxed crystal is itself among the listed phases, one built by analogy with a form of V₃Mo.", "Its electrons could fill whole bands, but these overlap the next by at least 0.73 eV."]}, "run_times": {"relaxation_and_ground_state": ["The learned potential PET-OMat, first guess at the structure, which DFT may not use (4 atoms): 9 s on 4 vCPUs (AMD EPYC).", "r²SCAN single point, 5 runs (4 atoms, spin-polarised): from 7 s (6×6×6 k-mesh) to 33 s (8×8×8 k-mesh, light settings) on 4 vCPUs (AMD EPYC), summing to 71 s.", "r²SCAN relaxation, 4 runs (4 atoms): from 6 s (9×9×9 k-mesh, 5 steps) to 9 s (9×9×9 k-mesh, spin-polarised, 6 steps) on 4 vCPUs (AMD EPYC), summing to 28 s.", "r²SCAN relaxation (4 atoms, 16×16×16 k-mesh, spin-polarised, 5 steps): 11 s on 16 vCPUs (AMD EPYC).", "r²SCAN single point, 17 runs (light settings): from 4 s (4 atoms, 9×9×9 k-mesh, spin-polarised) to 27 s (8 atoms, 256 k-points, spin-polarised) on 4 vCPUs (AMD EPYC), summing to 3.0 min.", "r²SCAN single point with band energies, 3 runs (4 atoms, 16×16×16 k-mesh, spin-polarised): from 11 s (bands at 28 k-points) to 12 s (bands at 145 k-points) on 4 vCPUs (AMD EPYC), summing to 34 s.", "r²SCAN single point with band energies (4 atoms, 16×16×16 k-mesh, bands at 414 k-points, spin-polarised): 9 s on 16 vCPUs (AMD EPYC).", "Together these used 27 vCPU-minutes."]}}